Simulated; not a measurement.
{"formula": "Nb2RhTe6", "space_group": "C2/m", "property": "plasma frequency and Fermi velocity", "method": {"name": "r²SCAN+rVV10", "program": "The DFT code and BoltzTraP2 26.3.1", "known_error": "In our tests on 28 metals, its plasma frequencies missed the measured ones by 13% in the median and were mostly too high, most of all in the magnets Fe and FeSn, at 1.7 and 2.6 times the measured."}, "notes": ["BoltzTraP2 interpolated the bands from 636 irreducible k-points. The sums over the Fermi surface are at 300 K, without spin–orbit coupling. The plasma frequency is Drude's, unscreened. All electrons are taken to have one mean free path λ, which isn't calculated. Correlations that make electrons heavier are left out."], "values": {"plasma_frequency_eV": 2.74, "rms_fermi_velocity_1e5_m_per_s": 4.08, "resistivity_times_mean_free_path_1e-16_ohm_m2": 27.6, "lowest_plasma_frequency_eV": 1.61, "highest_plasma_frequency_eV": 3.89, "resistivity_times_mean_free_path_along_best_axis_1e-16_ohm_m2": 14.2, "resistivity_times_mean_free_path_along_worst_axis_1e-16_ohm_m2": 73.2}, "structure": {"cell": {"a": 14.961, "b": 3.611, "c": 9.092, "beta": 104.17}, "sites": [["Rh", "2a", 0, 0, 0], ["Nb", "4i", 0.3166, 0, 0.6226], ["Te", "4i", 0.1275, 0, 0.5701], ["Te", "4i", 0.1798, 0, 0.1311], ["Te", "4i", 0.4943, 0, 0.2079]], "relaxed_in": "r²SCAN+rVV10", "starting_structure": "a calculated one from the Alexandria database"}, "ground_state": {"method": "r²SCAN+rVV10", "program": "dft", "energy_above_hull_meV_per_atom": 66, "magnetic_order": "none"}, "notes_on_the_results": {"notes": ["The plasma frequency is 3.89 eV along b, 2.21 at 2° from the normal to the ab plane and 1.61 at 2° from a, with a root mean square of 2.74. On their own k-mesh, these sums have 0.46 states per eV and atom at the Fermi level.", "The resistivity times λ is 14.2 × 10⁻¹⁶ Ω m² along b, 40.7 normal to the ab plane and 73.2 along a, with a harmonic mean of 27.6."]}, "run_times": {"this_property": ["r²SCAN+rVV10 single point with band energies, 5 runs (9 atoms, 240 k-points): from 11 s (bands at 104 k-points) to 26 s (bands at 320 k-points) on 16 vCPUs (AMD EPYC), summing to 1.7 min.", "BoltzTraP2, band interpolation and Boltzmann transport, 3 runs (9 atoms, 6 bands): from 2 s (104 irreducible k-points) to 3 s (636 irreducible k-points) on 4 vCPUs (AMD EPYC), summing to 7 s.", "Together these used 28 vCPU-minutes."]}}